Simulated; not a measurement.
{"material": "amorphous Si₀.₆Ti₀.₄O₂ on Ge", "family": "amorphous insulators on silicon, germanium and other cubic channels", "design": {"channel": "Ge", "host": "Si", "guest": "Ti", "share": 0.4, "nitrogen": 0}, "what": "one periodic stack of amorphous Si₀.₆Ti₀.₄O₂ and Ge(001), with two interfaces", "formula": "Ti18Ge88O106Si27", "method": "A stack is periodic, with two abrupt interfaces on Ge(001), and has no native oxide, interlayer, hydrogen or fixed charge. The insulator has just enough extra anions to take the electrons of the faces' cut bonds. The insulator was melted and quenched between the faces by the learned potential PET-MAD, with every mass set to 25 u, under restraints that keep the channel whole, its back bonds free of anions, the anions apart and the film unpolarised. Then r²SCAN relaxed it for up to about eight steps at one k-point, with the channel's inner planes held, and lined up the two sides by the potentials at their atoms. The insulator's edges are medians over 6 cells of the glass alone, which PET-MAD quenched and r²SCAN relaxed. They are from PBE0 with 1/ε∞ of exact exchange, in one snapshot of PET-MAD's zero-point and 300 K vibrations. The channel's edges are HSE06's at r²SCAN's lattice, with the valence edge raised as spin–orbit coupling raises r²SCAN's. The code is our DFT code, but for the channel's lattice and spin–orbit shift and the glass's ε∞, which are VASP's.", "check_against_measurements": {"summary": "This method failed its check, against internal photoemission from one group on 12 channels and photoemission from seven groups on silicon. Between channels, a change in the insulator's conduction edge over the channel's valence edge was 0.68 eV off (root mean square), where 0.5 was allowed and predicting no change gives 0.70. A change of insulator was 0.69 eV off for electrons, against 0.64, and 0.87 for holes, against 0.92. Without silica, both were about twice as far off as predicting no change. Against internal photoemission, the conduction edges of insulators other than silica lay 0.5 eV too low on silicon, on average, and 0.5 eV too high on germanium. Barriers for holes were 0.7 eV too high on average, and Al₂O₃'s and HfO₂'s on silicon 0.9 to 2.3 eV too high. Nine of the alloy channels weren't compared, SiGe among them. The channel's gap, which the barrier for electrons subtracts, is unchecked, as are the density, the permittivity and the bonds.", "properties": {}}, "caveats": ["The potential feels no long-range field, and it sets where the ions near the interface end up, and so the interface's dipole. Melting eight pairs again in r²SCAN moved their mean barriers by up to 0.7 eV, and the standard errors leave that out.", "A stack has a gap if r²SCAN gives it over 0.3 eV at its one k-point. The others are averaged in, and the mean is unsound if they are the majority.", "By our own rule, a cell is partly crystallised if its cations' strongest Bragg peak is over half a perfect crystal's. Glassy ones have 0.15 to 0.4 of it, and some lie between.", "The hybrid's gaps of these glasses can miss those of real films by about 2 eV either way. Silica's is 9.9 eV against a measured 8.9 (Afanas'ev and Stesmans, 2000)."], "this_stack": {"electron_barrier_ev": 1.319, "hole_barrier_ev": 5.128, "r2scan_gap_at_one_k_point_ev": 0.096}, "mean_of_all_stacks": {"electron_barrier_ev": 2.337, "hole_barrier_ev": 4.111, "percent_with_a_gap": 80.0}, "partly_crystallised": false, "strongest_bragg_peak_of_the_cations": 0.233, "mean_atom_of_the_channel_faces": {"bonds_to_insulator_anions": 2.125, "bonds_to_insulator_cations": 0.062, "bonds_along_the_face": 0.0, "share_with_under_four_bonds": 0.0}, "largest_force_left_ev_angstrom": 0.068, "quench_ps": 13.8, "structure_from_learned_potential": {"lattice_angstrom": [[11.361, 0.0, 0.0], [0.0, 11.361, 0.0], [0.0, 0.0, 34.513]], "sites_fractional": [["Ge", 0.9916, 0.0034, 0.4023], ["Ge", 0.2744, 0.2798, 0.4119], ["Ge", 0.9915, 0.528, 0.4137], ["Ge", 0.3136, 0.7837, 0.4091], ["Ge", 0.4726, 0.0349, 0.4197], ["Ge", 0.7096, 0.2054, 0.4124], ["Ge", 0.5013, 0.4691, 0.4123], ["Ge", 0.7539, 0.7815, 0.4094], ["Ge", 0.1226, 0.3902, 0.3757], ["Ge", 0.37, 0.1381, 0.368], ["Ge", 0.143, 0.875, 0.3724], ["Ge", 0.398, 0.6231, 0.3712], ["Ge", 0.626, 0.3602, 0.3685], ["Ge", 0.866, 0.1362, 0.3673], ["Ge", 0.6126, 0.899, 0.3701], ["Ge", 0.8686, 0.6375, 0.3694], ["Ge", 0.0054, 0.26, 0.3312], ["Ge", 0.252, 0.0036, 0.3291], ["Ge", 0.0054, 0.7551, 0.3303], ["Ge", 0.2535, 0.5055, 0.332], ["Ge", 0.5003, 0.249, 0.3269], ["Ge", 0.7509, 0.0004, 0.3276], ["Ge", 0.5111, 0.7534, 0.3289], ["Ge", 0.75, 0.4991, 0.3304], ["Ge", 0.125, 0.125, 0.288], ["Ge", 0.375, 0.375, 0.288], ["Ge", 0.125, 0.625, 0.288], ["Ge", 0.375, 0.875, 0.288], ["Ge", 0.625, 0.125, 0.288], ["Ge", 0.875, 0.375, 0.288], ["Ge", 0.625, 0.625, 0.288], ["Ge", 0.875, 0.875, 0.288], ["Ge", 0.0, 0.0, 0.2469], ["Ge", 0.25, 0.25, 0.2469], ["Ge", 0.0, 0.5, 0.2469], ["Ge", 0.25, 0.75, 0.2469], ["Ge", 0.5, 0.0, 0.2469], ["Ge", 0.75, 0.25, 0.2469], ["Ge", 0.5, 0.5, 0.2469], ["Ge", 0.75, 0.75, 0.2469], ["Ge", 0.125, 0.375, 0.2057], ["Ge", 0.375, 0.125, 0.2057], ["Ge", 0.125, 0.875, 0.2057], ["Ge", 0.375, 0.625, 0.2057], ["Ge", 0.625, 0.375, 0.2057], ["Ge", 0.875, 0.125, 0.2057], ["Ge", 0.625, 0.875, 0.2057], ["Ge", 0.875, 0.625, 0.2057], ["Ge", 0.0, 0.25, 0.1646], ["Ge", 0.25, 0.0, 0.1646], ["Ge", 0.0, 0.75, 0.1646], ["Ge", 0.25, 0.5, 0.1646], ["Ge", 0.5, 0.25, 0.1646], ["Ge", 0.75, 0.0, 0.1646], ["Ge", 0.5, 0.75, 0.1646], ["Ge", 0.75, 0.5, 0.1646], ["Ge", 0.125, 0.125, 0.1234], ["Ge", 0.375, 0.375, 0.1234], ["Ge", 0.125, 0.625, 0.1234], ["Ge", 0.375, 0.875, 0.1234], ["Ge", 0.625, 0.125, 0.1234], ["Ge", 0.875, 0.375, 0.1234], ["Ge", 0.625, 0.625, 0.1234], ["Ge", 0.875, 0.875, 0.1234], ["Ge", 0.0027, 0.9983, 0.0798], ["Ge", 0.2506, 0.2483, 0.0818], ["Ge", 0.0074, 0.4986, 0.0804], ["Ge", 0.2512, 0.7491, 0.0796], ["Ge", 0.5044, 0.9945, 0.083], ["Ge", 0.7506, 0.2506, 0.0858], ["Ge", 0.4967, 0.5073, 0.0813], ["Ge", 0.7542, 0.7486, 0.0794], ["Ge", 0.1368, 0.374, 0.0375], ["Ge", 0.3834, 0.1245, 0.0441], ["Ge", 0.1373, 0.8855, 0.0353], ["Ge", 0.3594, 0.6093, 0.0365], ["Ge", 0.6364, 0.3813, 0.0467], ["Ge", 0.8689, 0.1299, 0.0445], ["Ge", 0.6238, 0.8734, 0.0389], ["Ge", 0.887, 0.6248, 0.0381], ["Ge", 0.9786, 0.2634, 0.0025], ["Ge", 0.2934, 0.9992, 0.9946], ["Ge", 0.0214, 0.7427, 0.9959], ["Ge", 0.2917, 0.4052, 0.9841], ["Ge", 0.5215, 0.2467, 0.009], ["Ge", 0.7196, 0.0376, 0.0024], ["Ge", 0.4746, 0.7624, 0.0008], ["Ge", 0.7779, 0.4713, 0.0018], ["O", 0.7814, 0.7174, 0.818], ["O", 0.802, 0.055, 0.6408], ["O", 0.1299, 0.1675, 0.9017], ["O", 0.3616, 0.2518, 0.9045], ["O", 0.886, 0.1784, 0.8962], ["O", 0.4092, 0.9395, 0.752], ["O", 0.7909, 0.8995, 0.7679], ["O", 0.678, 0.3295, 0.9096], ["O", 0.5095, 0.7995, 0.682], ["O", 0.1518, 0.3449, 0.543], ["Ti", 0.4566, 0.677, 0.7753], ["Si", 0.8798, 0.905, 0.9348], ["O", 0.0792, 0.9595, 0.5533], ["O", 0.1263, 0.6544, 0.6773], ["Ti", 0.0133, 0.5814, 0.7069], ["O", 0.9575, 0.8644, 0.6708], ["O", 0.8172, 0.9073, 0.4954], ["O", 0.6888, 0.5231, 0.6227], ["Si", 0.145, 0.9004, 0.5167], ["Si", 0.2481, 0.2508, 0.5591], ["Si", 0.6692, 0.1821, 0.7926], ["O", 0.2383, 0.0043, 0.8042], ["O", 0.6646, 0.9122, 0.8299], ["O", 0.1779, 0.5405, 0.5824], ["O", 0.9039, 0.6949, 0.7202], ["O", 0.6204, 0.148, 0.9833], ["O", 0.5008, 0.3544, 0.6423], ["O", 0.3161, 0.1936, 0.5226], ["Ti", 0.1173, 0.8391, 0.6503], ["O", 0.8991, 0.0386, 0.7174], ["O", 0.0678, 0.003, 0.6296], ["Si", 0.1292, 0.0071, 0.7723], ["Ti", 0.2778, 0.1958, 0.7088], ["O", 0.3108, 0.2237, 0.6591], ["O", 0.874, 0.5678, 0.5814], ["Si", 0.2146, 0.628, 0.9361], ["O", 0.1407, 0.7524, 0.6116], ["O", 0.1237, 0.6501, 0.9711], ["O", 0.2225, 0.1938, 0.4515], ["Ti", 0.6609, 0.3707, 0.6364], ["O", 0.7347, 0.266, 0.4591], ["O", 0.343, 0.3089, 0.5881], ["O", 0.8729, 0.4557, 0.4378], ["O", 0.579, 0.0072, 0.703], ["O", 0.704, 0.7439, 0.4567], ["O", 0.53, 0.697, 0.9585], ["Si", 0.7866, 0.6232, 0.6133], ["Ti", 0.3621, 0.7521, 0.6841], ["O", 0.2508, 0.4071, 0.8654], ["O", 0.7277, 0.0107, 0.5668], ["Si", 0.4994, 0.0445, 0.7405], ["O", 0.3687, 0.5871, 0.8674], ["O", 0.415, 0.1563, 0.7294], ["O", 0.7961, 0.8547, 0.9002], ["O", 0.1795, 0.8852, 0.7523], ["O", 0.2763, 0.4477, 0.6458], ["O", 0.691, 0.4829, 0.8162], ["O", 0.6152, 0.3076, 0.7776], ["O", 0.5928, 0.9242, 0.6271], ["O", 0.6349, 0.8129, 0.5301], ["Ti", 0.1714, 0.6661, 0.485], ["Si", 0.232, 0.5483, 0.8607], ["O", 0.8594, 0.6617, 0.6513], ["O", 0.9931, 0.0114, 0.785], ["O", 0.4241, 0.0857, 0.4656], ["Ti", 0.4028, 0.396, 0.8827], ["O", 0.3515, 0.6651, 0.6402], ["O", 0.692, 0.1959, 0.8384], ["O", 0.9466, 0.1333, 0.5791], ["O", 0.2956, 0.5099, 0.9455], ["O", 0.7955, 0.1375, 0.7755], ["O", 0.0638, 0.6198, 0.4464], ["O", 0.49, 0.5207, 0.7836], ["O", 0.7687, 0.337, 0.6751], ["O", 0.0434, 0.8513, 0.4854], ["O", 0.7964, 0.988, 0.9614], ["Ti", 0.7985, 0.572, 0.8389], ["Si", 0.9076, 0.3252, 0.6863], ["Si", 0.9304, 0.9206, 0.4686], ["O", 0.7117, 0.2682, 0.5996], ["O", 0.2036, 0.7754, 0.5249], ["Si", 0.3023, 0.8934, 0.7799], ["O", 0.6997, 0.5114, 0.9605], ["O", 0.5299, 0.5051, 0.9077], ["O", 0.1709, 0.5709, 0.8189], ["Si", 0.2968, 0.1171, 0.4838], ["Ti", 0.658, 0.8744, 0.5806], ["O", 0.5773, 0.0824, 0.7771], ["Ti", 0.0835, 0.2888, 0.7533], ["O", 0.8817, 0.3699, 0.982], ["Ti", 0.7259, 0.189, 0.8894], ["O", 0.6259, 0.0768, 0.4237], ["O", 0.1792, 0.1484, 0.5822], ["O", 0.0593, 0.5217, 0.7534], ["O", 0.2575, 0.8715, 0.6738], ["O", 0.7975, 0.4613, 0.5166], ["O", 0.9397, 0.3, 0.7321], ["O", 0.2115, 0.3307, 0.7247], ["O", 0.492, 0.3661, 0.8402], ["O", 0.3768, 0.6748, 0.731], ["O", 0.2242, 0.9974, 0.4943], ["O", 0.892, 0.8715, 0.4236], ["Si", 0.8648, 0.02, 0.7626], ["Si", 0.0633, 0.4966, 0.8004], ["O", 0.9427, 0.5223, 0.8227], ["O", 0.4271, 0.8833, 0.4228], ["Ti", 0.9359, 0.0505, 0.6671], ["Si", 0.3593, 0.3384, 0.634], ["Si", 0.7073, 0.8206, 0.7968], ["O", 0.9708, 0.452, 0.6784], ["O", 0.9875, 0.9842, 0.9177], ["Si", 0.0019, 0.1276, 0.919], ["O", 0.3874, 0.3746, 0.4305], ["O", 0.9673, 0.2119, 0.6643], ["Si", 0.146, 0.487, 0.5411], ["Si", 0.607, 0.8975, 0.6735], ["O", 0.3984, 0.89, 0.9834], ["O", 0.2821, 0.0716, 0.9494], ["O", 0.1484, 0.6029, 0.8948], ["O", 0.7363, 0.7481, 0.5973], ["O", 0.2315, 0.534, 0.5065], ["Ti", 0.7933, 0.1293, 0.594], ["Ti", 0.7476, 0.423, 0.4678], ["O", 0.4381, 0.3476, 0.9798], ["O", 0.3131, 0.7278, 0.9281], ["O", 0.8355, 0.6874, 0.5165], ["O", 0.5963, 0.76, 0.7739], ["O", 0.1464, 0.125, 0.7433], ["Si", 0.8563, 0.769, 0.683], ["O", 0.0022, 0.1647, 0.9643], ["O", 0.6447, 0.053, 0.8989], ["O", 0.9327, 0.7933, 0.9576], ["Si", 0.7414, 0.7841, 0.5006], ["O", 0.5377, 0.7889, 0.8867], ["Si", 0.2484, 0.1959, 0.9279], ["Si", 0.6682, 0.4708, 0.9171], ["Si", 0.5688, 0.4185, 0.8044], ["O", 0.35, 0.778, 0.8013], ["O", 0.7564, 0.5456, 0.8887], ["Ti", 0.2145, 0.5928, 0.6307], ["Ti", 0.459, 0.6734, 0.9113], ["Si", 0.0691, 0.0618, 0.5857], ["O", 0.0878, 0.3528, 0.8001], ["O", 0.209, 0.2923, 0.9603], ["O", 0.0195, 0.5405, 0.5249], ["O", 0.2839, 0.717, 0.4536], ["O", 0.6082, 0.4887, 0.4499], ["O", 0.7332, 0.8376, 0.684], ["Si", 0.881, 0.5633, 0.5348], ["O", 0.9781, 0.047, 0.453], ["Ti", 0.6538, 0.9015, 0.882]]}, "structure_after_r2scan": {"lattice_angstrom": [[11.361, 0.0, 0.0], [0.0, 11.361, 0.0], [0.0, 0.0, 34.513]], "sites_fractional": [["Ge", 0.9786, 0.0028, 0.4021], ["Ge", 0.2641, 0.2817, 0.4108], ["Ge", 0.9832, 0.5321, 0.4141], ["Ge", 0.31, 0.7783, 0.4101], ["Ge", 0.465, 0.0323, 0.4202], ["Ge", 0.7006, 0.2063, 0.412], ["Ge", 0.4868, 0.4704, 0.4099], ["Ge", 0.7429, 0.7805, 0.4078], ["Ge", 0.1131, 0.3918, 0.3758], ["Ge", 0.3637, 0.1377, 0.3691], ["Ge", 0.136, 0.8743, 0.3752], ["Ge", 0.3907, 0.6254, 0.3689], ["Ge", 0.6166, 0.3601, 0.3685], ["Ge", 0.8575, 0.1352, 0.3667], ["Ge", 0.6018, 0.9001, 0.3706], ["Ge", 0.8629, 0.6392, 0.3691], ["Ge", 0.0014, 0.2575, 0.3308], ["Ge", 0.2481, 0.0004, 0.3298], ["Ge", 0.0028, 0.7551, 0.3302], ["Ge", 0.2488, 0.5031, 0.3312], ["Ge", 0.4956, 0.245, 0.3265], ["Ge", 0.7448, 0.9957, 0.3276], ["Ge", 0.5094, 0.7533, 0.3279], ["Ge", 0.7468, 0.4962, 0.3302], ["Ge", 0.125, 0.125, 0.288], ["Ge", 0.375, 0.375, 0.288], ["Ge", 0.125, 0.625, 0.288], ["Ge", 0.375, 0.875, 0.288], ["Ge", 0.625, 0.125, 0.288], ["Ge", 0.875, 0.375, 0.288], ["Ge", 0.625, 0.625, 0.288], ["Ge", 0.875, 0.875, 0.288], ["Ge", 0.0, 0.0, 0.2469], ["Ge", 0.25, 0.25, 0.2469], ["Ge", 0.0, 0.5, 0.2469], ["Ge", 0.25, 0.75, 0.2469], ["Ge", 0.5, 0.0, 0.2469], ["Ge", 0.75, 0.25, 0.2469], ["Ge", 0.5, 0.5, 0.2469], ["Ge", 0.75, 0.75, 0.2469], ["Ge", 0.125, 0.375, 0.2057], ["Ge", 0.375, 0.125, 0.2057], ["Ge", 0.125, 0.875, 0.2057], ["Ge", 0.375, 0.625, 0.2057], ["Ge", 0.625, 0.375, 0.2057], ["Ge", 0.875, 0.125, 0.2057], ["Ge", 0.625, 0.875, 0.2057], ["Ge", 0.875, 0.625, 0.2057], ["Ge", 0.0, 0.25, 0.1646], ["Ge", 0.25, 0.0, 0.1646], ["Ge", 0.0, 0.75, 0.1646], ["Ge", 0.25, 0.5, 0.1646], ["Ge", 0.5, 0.25, 0.1646], ["Ge", 0.75, 0.0, 0.1646], ["Ge", 0.5, 0.75, 0.1646], ["Ge", 0.75, 0.5, 0.1646], ["Ge", 0.125, 0.125, 0.1234], ["Ge", 0.375, 0.375, 0.1234], ["Ge", 0.125, 0.625, 0.1234], ["Ge", 0.375, 0.875, 0.1234], ["Ge", 0.625, 0.125, 0.1234], ["Ge", 0.875, 0.375, 0.1234], ["Ge", 0.625, 0.625, 0.1234], ["Ge", 0.875, 0.875, 0.1234], ["Ge", 0.0008, 0.9978, 0.0806], ["Ge", 0.2476, 0.2486, 0.0827], ["Ge", 0.0039, 0.5002, 0.0808], ["Ge", 0.2499, 0.7473, 0.0797], ["Ge", 0.5016, 0.995, 0.0834], ["Ge", 0.7492, 0.2513, 0.0862], ["Ge", 0.494, 0.5091, 0.082], ["Ge", 0.7514, 0.7502, 0.0806], ["Ge", 0.1259, 0.3672, 0.0386], ["Ge", 0.3742, 0.1203, 0.0444], ["Ge", 0.1296, 0.8799, 0.0355], ["Ge", 0.3524, 0.6035, 0.0365], ["Ge", 0.628, 0.3781, 0.0474], ["Ge", 0.8622, 0.1244, 0.0452], ["Ge", 0.6185, 0.8705, 0.0397], ["Ge", 0.8758, 0.6218, 0.0388], ["Ge", 0.9678, 0.2581, 0.0037], ["Ge", 0.2844, 0.9908, 0.9958], ["Ge", 0.0089, 0.7379, 0.9976], ["Ge", 0.2783, 0.3961, 0.9867], ["Ge", 0.512, 0.2432, 0.0104], ["Ge", 0.7106, 0.0348, 0.0042], ["Ge", 0.467, 0.7588, 0.0041], ["Ge", 0.7678, 0.4669, 0.0029], ["O", 0.7547, 0.7053, 0.8186], ["O", 0.7876, 0.0463, 0.6435], ["O", 0.1133, 0.162, 0.9036], ["O", 0.3419, 0.2468, 0.9065], ["O", 0.8681, 0.1727, 0.8956], ["O", 0.381, 0.9252, 0.7504], ["O", 0.7669, 0.8869, 0.7686], ["O", 0.6584, 0.3201, 0.9095], ["O", 0.5012, 0.7813, 0.6797], ["O", 0.1242, 0.3351, 0.5449], ["Ti", 0.4329, 0.6647, 0.774], ["Si", 0.8638, 0.8988, 0.9358], ["O", 0.0774, 0.9491, 0.5565], ["O", 0.1013, 0.6403, 0.6761], ["Ti", 0.9883, 0.5726, 0.7075], ["O", 0.9416, 0.8535, 0.6696], ["O", 0.7856, 0.9142, 0.4933], ["O", 0.6715, 0.4963, 0.6267], ["Si", 0.1244, 0.9022, 0.5147], ["Si", 0.2277, 0.2462, 0.5589], ["Si", 0.6404, 0.1681, 0.7921], ["O", 0.2114, 0.9869, 0.8033], ["O", 0.6439, 0.903, 0.8313], ["O", 0.133, 0.5264, 0.5859], ["O", 0.8788, 0.6867, 0.7182], ["O", 0.6119, 0.1448, 0.9851], ["O", 0.4789, 0.3347, 0.6442], ["O", 0.2961, 0.1918, 0.5225], ["Ti", 0.1042, 0.8278, 0.651], ["O", 0.8828, 0.0226, 0.7182], ["O", 0.0611, 0.9952, 0.6325], ["Si", 0.1013, 0.9939, 0.7721], ["Ti", 0.2492, 0.1845, 0.7076], ["O", 0.2841, 0.2118, 0.6581], ["O", 0.8411, 0.5626, 0.5807], ["Si", 0.197, 0.6161, 0.9384], ["O", 0.1303, 0.7461, 0.6117], ["O", 0.1065, 0.6381, 0.9734], ["O", 0.2086, 0.1978, 0.4507], ["Ti", 0.6402, 0.3439, 0.6382], ["O", 0.7292, 0.2728, 0.4577], ["O", 0.3229, 0.3061, 0.5878], ["O", 0.8627, 0.4712, 0.4404], ["O", 0.5507, 0.9957, 0.7022], ["O", 0.6936, 0.7381, 0.4554], ["O", 0.5187, 0.6894, 0.961], ["Si", 0.7526, 0.6068, 0.6136], ["Ti", 0.3529, 0.7349, 0.6816], ["O", 0.2304, 0.4031, 0.8666], ["O", 0.7293, 0.9746, 0.5706], ["Si", 0.4705, 0.0318, 0.7395], ["O", 0.3505, 0.5813, 0.8696], ["O", 0.3854, 0.1435, 0.7288], ["O", 0.7774, 0.8462, 0.902], ["O", 0.1485, 0.8727, 0.7507], ["O", 0.2569, 0.4364, 0.6472], ["O", 0.6697, 0.4678, 0.8155], ["O", 0.5833, 0.2937, 0.7782], ["O", 0.5686, 0.9238, 0.6261], ["O", 0.6117, 0.8087, 0.5284], ["Ti", 0.1793, 0.6525, 0.4826], ["Si", 0.2138, 0.5448, 0.8622], ["O", 0.8305, 0.6589, 0.6488], ["O", 0.9666, 0.0022, 0.7866], ["O", 0.4087, 0.0864, 0.4658], ["Ti", 0.3809, 0.3912, 0.8852], ["O", 0.3323, 0.649, 0.6383], ["O", 0.6685, 0.1811, 0.8375], ["O", 0.9332, 0.117, 0.5833], ["O", 0.2727, 0.493, 0.9454], ["O", 0.7655, 0.1243, 0.7734], ["O", 0.0609, 0.6203, 0.448], ["O", 0.4662, 0.5099, 0.7843], ["O", 0.7447, 0.3106, 0.6781], ["O", 0.0097, 0.8679, 0.4888], ["O", 0.7822, 0.9826, 0.9625], ["Ti", 0.7757, 0.5593, 0.8385], ["Si", 0.884, 0.3112, 0.6895], ["Si", 0.9018, 0.9318, 0.468], ["O", 0.6908, 0.2423, 0.6012], ["O", 0.1871, 0.7763, 0.5177], ["Si", 0.2732, 0.8782, 0.7777], ["O", 0.6874, 0.5003, 0.9608], ["O", 0.5111, 0.4985, 0.9102], ["O", 0.1512, 0.567, 0.8203], ["Si", 0.2803, 0.1182, 0.4824], ["Ti", 0.6275, 0.8568, 0.5797], ["O", 0.5475, 0.0683, 0.7767], ["Ti", 0.0613, 0.2743, 0.7557], ["O", 0.8744, 0.3686, 0.9839], ["Ti", 0.708, 0.1807, 0.8887], ["O", 0.6162, 0.0822, 0.4269], ["O", 0.1656, 0.1437, 0.5843], ["O", 0.037, 0.525, 0.7548], ["O", 0.2457, 0.8534, 0.675], ["O", 0.7603, 0.4693, 0.5158], ["O", 0.9163, 0.2911, 0.7355], ["O", 0.1831, 0.3189, 0.725], ["O", 0.4711, 0.3601, 0.8425], ["O", 0.36, 0.6571, 0.7282], ["O", 0.2015, 0.002, 0.4932], ["O", 0.8769, 0.8727, 0.4237], ["Si", 0.8396, 0.0077, 0.7627], ["Si", 0.0445, 0.4933, 0.8012], ["O", 0.9235, 0.5143, 0.8239], ["O", 0.4093, 0.8844, 0.4281], ["Ti", 0.9236, 0.0406, 0.6683], ["Si", 0.3378, 0.3262, 0.6341], ["Si", 0.6822, 0.8107, 0.7979], ["O", 0.9381, 0.4422, 0.6812], ["O", 0.9689, 0.979, 0.9176], ["Si", 0.9835, 0.1221, 0.9194], ["O", 0.3729, 0.3796, 0.4301], ["O", 0.9539, 0.2021, 0.6684], ["Si", 0.1123, 0.4772, 0.5427], ["Si", 0.5868, 0.8909, 0.6717], ["O", 0.3933, 0.8858, 0.9851], ["O", 0.2673, 0.0578, 0.9495], ["O", 0.1315, 0.5995, 0.8965], ["O", 0.6764, 0.7195, 0.599], ["O", 0.2104, 0.5247, 0.5124], ["Ti", 0.7783, 0.1065, 0.5951], ["Ti", 0.7301, 0.4297, 0.4652], ["O", 0.427, 0.3443, 0.9816], ["O", 0.2982, 0.7152, 0.9331], ["O", 0.8167, 0.6945, 0.5185], ["O", 0.5696, 0.752, 0.7752], ["O", 0.1214, 0.1122, 0.7438], ["Si", 0.835, 0.7631, 0.6809], ["O", 0.9811, 0.16, 0.9645], ["O", 0.6284, 0.0468, 0.9006], ["O", 0.9203, 0.7898, 0.9592], ["Si", 0.7214, 0.7852, 0.4989], ["O", 0.5193, 0.7848, 0.8898], ["Si", 0.2321, 0.1849, 0.9302], ["Si", 0.6496, 0.4611, 0.918], ["Si", 0.5442, 0.4068, 0.8052], ["O", 0.3202, 0.7612, 0.7984], ["O", 0.7347, 0.5355, 0.8883], ["Ti", 0.1908, 0.5783, 0.6314], ["Ti", 0.4441, 0.6668, 0.9153], ["Si", 0.0606, 0.0517, 0.588], ["O", 0.0711, 0.3501, 0.8005], ["O", 0.1996, 0.274, 0.9654], ["O", 0.9867, 0.5246, 0.5258], ["O", 0.2991, 0.686, 0.4519], ["O", 0.5914, 0.4936, 0.4479], ["O", 0.7169, 0.8401, 0.6827], ["Si", 0.8511, 0.5631, 0.534], ["O", 0.95, 0.0565, 0.4516], ["Ti", 0.6356, 0.8944, 0.8838]]}, "definitions": "The barrier for holes is the channel's valence edge less the insulator's, and that for electrons is the insulator's conduction edge less the channel's. By our own rule, the glass's valence edge passes over one filled level for every 20 anions, which in oxides usually puts it 0.2 to 0.7 eV under the highest, and with nitrogen can put it further. Its conduction edge passes over up to as many empty levels that are spread over fewer than ten atoms.", "run_times": ["r²SCAN and HSE06 on the channel's crystal in our DFT code (8 atoms): 44 s on 16 vCPUs (Intel Xeon).", "melt, quench and vibrations of the glass with PET-MAD, 6 runs (111 atoms): 844 to 1,694 s each on 4 vCPUs (AMD EPYC, Intel Xeon).", "r²SCAN relaxation of the glass in our DFT code, 6 runs (111 atoms): 128 to 650 s each on 16 vCPUs (AMD EPYC).", "levels of the glass in our DFT code, once with HSE06 and twice with dielectric-dependent PBE0, 6 runs (111 atoms): 292 to 588 s each on 16 vCPUs (AMD EPYC, Intel Xeon).", "melt and quench of the insulator on the channel with PET-MAD, 10 runs (239 atoms): 868 to 1,263 s each on 16 vCPUs (AMD EPYC).", "r²SCAN relaxation of the stack in our DFT code, 10 runs (239 atoms): 219 to 522 s each on 16 vCPUs (AMD EPYC, Intel Xeon)."]}